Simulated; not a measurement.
{"formula": "Na3Ta3WN8", "space_group": "R-3m", "property": "relaxed structure and formation energy", "method": {"name": "r²SCAN", "program": "dft", "known_error": "On compounds other than oxides and halides in our tests, it missed measured formation enthalpies by 0.06 eV per atom and volumes by 1.6% on average. Its competing phases and elements may have used any of our builds. Put on one zero, their energies agreed within 0.13 meV per atom in nine of ten, but about one magnetic run in fifty ended in another state."}, "notes": ["A learned potential took the relaxation's first steps, and DFT finished it. No distortion of lower symmetry was looked for, except any that an order of spins or orbitals brings, so the crystal may be unstable against one.", "The values with spin–orbit coupling rest on a further run, with no atom moved. All the others leave it out.", "The hull is built from a list of measured and predicted phases of these elements, in the same method. Most of those were relaxed by a learned potential and then loosely by DFT, which in a few left the potential's cell as it was.", "In our tests the cohesive energies of 22 transition metals missed by 0.4 eV per atom on average, and a compound carries its elements' errors in proportion.", "A label such as N1 counts that element's sites, in the structure's order.", "The formation energy is relative to bcc Na, bcc Ta, bcc W and N₂ molecules.", "Our list of phases has no other structure of this formula, so none was compared.", "The gap in r²SCAN is typically 20 to 30% too narrow, by our tests."], "values": {"formation_energy_eV_per_atom": -0.92, "energy_above_hull_meV_per_atom": 67, "cohesive_energy_eV_per_atom": 5.81, "band_gap_eV": 1.3, "gap_is_direct": true, "least_direct_gap_eV": 1.3, "density_g_per_cm3": 8.0, "volume_Å3_per_atom": 12.55, "magnetic_order": "none", "formation_energy_with_spin_orbit_eV_per_atom": -0.914, "band_gap_with_spin_orbit_eV": 1.23, "least_direct_gap_with_spin_orbit_eV": 1.23, "dimensions_of_bonding": 3, "is_polar": false, "nearest_neighbours_Å": {"W–N": 2.04, "Ta–N": 2.09, "Na–N": 2.51}, "neighbours": {"Na": "6 N at 2.51 Å [NaN₆ octahedron, angles 74 to 106°]", "Ta": "6 N (2 at 2.09 and 4 at 2.10 Å), 4 Ta at 3.09 Å and 2 W at 3.09 Å [TaN₆ octahedron, angles 82 to 98°]", "W": "6 N at 2.04 Å and 6 Ta at 3.09 Å [WN₆ octahedron, angles 85 to 95°]", "N1": "3 Ta at 2.09 Å and 3 Na at 2.51 Å", "N2": "1 W at 2.04 Å, 2 Ta at 2.10 Å and 2 Na at 2.51 Å"}, "shortest_distances_of_other_pairs_Å": {"Na–Na": 3.09, "Na–Ta": 3.36, "Na–W": 3.36}, "lowest_mixture_of_other_formulas": [{"formula": "NaTaN2", "space_group": "R-3m", "share_of_atoms": 0.8, "formation_energy_eV_per_atom": -1.116, "structure_is_from": "the Materials Project"}, {"formula": "W2N3", "space_group": "Cm", "share_of_atoms": 0.167, "formation_energy_eV_per_atom": -0.562, "structure_is_from": "the Materials Project"}, {"formula": "N2", "space_group": "Pa-3", "share_of_atoms": 0.033, "formation_energy_eV_per_atom": -0.016, "structure_is_from": "the Materials Project"}], "energy_above_that_mixture_meV_per_atom": 67}, "structure": {"cell": {"a": 6.176, "c": 17.103}, "sites": [["Na", "9d", 0.5, 0, 0.5], ["Ta", "9e", 0.5, 0, 0], ["W", "3a", 0, 0, 0], ["N", "6c", 0, 0, 0.2697], ["N", "18h", 0.1622, 0.8378, 0.0622]], "relaxed_in": "r²SCAN", "before_relaxation": {"source": "a calculated one from the Alexandria database", "space_group": "R-3m", "cell": {"a": 6.209, "c": 17.346}, "sites": [["Na", "9d", 0.5, 0, 0.5], ["Ta", "9e", 0.5, 0, 0], ["W", "3a", 0, 0, 0], ["N", "6c", 0, 0, 0.2697], ["N", "18h", 0.1626, 0.8374, 0.0622]]}}, "notes_on_the_results": {"notes": ["Through its 6 N, Na shares edges with 4 Na, 4 Ta and 2 W, and corners with 6 Ta. Through its 6 N, Ta shares edges with 4 Na, 4 Ta and 2 W, and corners with 6 Na. Through its 6 N, W shares edges with 6 Na and 6 Ta.", "No moments survive from a start with parallel spins.", "The band gap is direct, at Γ."]}, "run_times": {"relaxation_and_ground_state": ["The learned potential PET-MAD, first guess at the structure, which DFT may not use (15 atoms): 11 s on 4 vCPUs (AMD EPYC).", "r²SCAN single point, 3 runs (15 atoms): from 7 s (50 k-points) to 12 s (6×6×6 k-mesh) on 4 vCPUs (Intel Xeon), summing to 31 s.", "r²SCAN relaxation (15 atoms, 4×4×4 k-mesh, 4 steps): 12 s on 4 vCPUs (Intel Xeon).", "r²SCAN single point with band energies, 2 runs (15 atoms, 4×4×4 k-mesh): 6 s (bands at 3 k-points) and 8 s (bands at 50 k-points) on 4 vCPUs.", "r²SCAN+SOC single point with band energies (15 atoms, 50 k-points, bands at 8 k-points): 10 s on 16 vCPUs (Intel Xeon).", "Together these used 7.2 vCPU-minutes."]}}